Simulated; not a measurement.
{"material": "amorphous Hf₇₄Si₂₆ oxynitride with 11% N", "nominal_atomic_percent": {"Hf": 25.55, "N": 7.2, "O": 58.27, "Si": 8.98}, "how_its_cells_were_made": "The learned potential PET-MAD-S 1.6 cooled 6 melts of about 100 atoms (starting temperature 4100 to 4500 K) at 90 to 280 K/ps, with its pressure corrected to DFT's, to 45% of their starting temperature, and then to 300 K in a few ps. VASP, in r²SCAN+rVV10 without spin, then relaxed each glass's atoms and volume at 0 K. Springs kept the hot anions from pairing. So fast a quench leaves more disorder than a real glass has, and the composition may really crystallise or unmix.", "cells": 6, "density": {"method": "The volume that VASP's r²SCAN+rVV10 gave after the learned potential's quench.", "known_error": "It was 4% from the measured density (root mean square) in 45 oxide glasses and dense films.", "g_per_cm3": 7.58}, "thermal_conductivity": {"method": "Calculated by the harmonic theory of Allen and Feldman, in r²SCAN+rVV10 without spin, by our plane-wave PAW DFT code. That relaxed each cell's atoms again at its volume, to 0.003 eV/Å, and found its force constants by perturbation theory, at 500 eV and Γ. They were interpolated to 4×4×4 wavevectors, with the long-ranged forces of the Born charges. A mode's diffusivity sums its couplings to the others by the heat flux, and we gave that sum's delta function a Gaussian's standard deviation of 1.2 to 1.3 meV, which is four spacings of the lower half of the modes. The modes have Bose–Einstein statistics, and the structure is frozen at every temperature. Anharmonicity, the long free paths of sound waves, any electrons' heat and a film's interfaces are left out.", "known_error": "It usually reads low, and it failed its check on films. For about 55 bulk oxide glasses at room temperature, it gave a median 0.8 of the measured value, and 0.65 to 1.1 for eight in ten. About a quarter of those were measured as diffusivities, which we multiplied by our own heat capacities. For 19 oxide and nitride films the median was 0.8 too, but that range was 0.5 to 1.6, and it predicted the changes between one laboratory's films no better than assuming none. In–Zn and In–Ga–Zn oxides read 0.45 to 0.75, and no oxide of Hf or Zr could be checked. Other temperatures are nearly unchecked, and the cold values can be much lower still, as Si₃N₄'s was at 100 K.", "numerical_tests": "In tests on three to fourteen oxide cells each, other k-points, a higher cutoff or HSE06 moved the value at 300 K by under 2%. Twice the atoms moved Al₂O₃'s by 2%, and SiO₂'s by −1 ± 8%. VASP's force constants, with our own sum, agreed within 3% in two cells.", "at_300_k_w_per_m_k": 0.682, "its_standard_error_over_the_cells": 0.01, "by_cell_at_300_k_w_per_m_k": {"1": 0.638, "2": 0.679, "3": 0.707, "4": 0.659, "5": 0.735, "6": 0.675}, "thermal_diffusivity_at_300_k_mm2_per_s": 0.297, "by_temperature_w_per_m_k": {"100 K": 0.342, "150 K": 0.464, "200 K": 0.559, "250 K": 0.63, "300 K": 0.682, "400 K": 0.752, "500 K": 0.792, "600 K": 0.817}}, "minimum_thermal_conductivity": {"method": "Cahill and Pohl's formula, for comparison, with the speeds of sound from Voigt's averages of VASP's r²SCAN+rVV10 elastic constants. For those a learned potential proposed how the ions follow a strain.", "known_error": "For about 75 oxides and nitrides, the value at 300 K was a median 1.0 times the measured one, and 0.7 to 1.6 for eight in ten. Such cells' Young's moduli average about a fifth under the measured ones, so the speeds are probably a tenth low.", "longitudinal_and_transverse_speeds_km_per_s": [4.64, 2.5], "at_300_k_w_per_m_k": 0.89, "at_high_temperature_w_per_m_k": 0.98}, "thermodynamics": {"method": "Our harmonic sums over the same r²SCAN+rVV10 modes of our DFT code, at constant volume.", "known_error": "They weren't checked against measurements. They leave out anharmonicity, expansion, the glass transition and the configurational entropy.", "heat_capacity_j_per_g_k": {"100 K": 0.126, "150 K": 0.186, "200 K": 0.235, "250 K": 0.274, "300 K": 0.303, "400 K": 0.344, "500 K": 0.368, "600 K": 0.383}, "vibrational_entropy_at_300_k_j_per_k_and_mole_of_atoms": 18.8, "zero_point_energy_mev_per_atom": 77.2}, "vibrations": {"method": "Our sums over the same harmonic r²SCAN+rVV10 modes and Allen–Feldman diffusivities of our DFT code, with the cells pooled. A participation ratio is 1 where all atoms share a mode's energy equally.", "known_error": "They weren't checked against measurements. In four cells of various glasses, VASP's wavenumbers agreed within about 5 cm⁻¹ (root mean square). So small a cell describes the lowest band poorly, and overstates a localised mode's participation ratio.", "columns": ["per cent of the modes", "their mean diffusivity in mm²/s", "per cent of the conductivity at 300 K", "their mean participation ratio at Γ", "per cent of the infrared intensity at Γ, by the Born charges of every cell"], "by_wavenumber_per_cm": {"0 to 100": [9.5, 0.508, 22.6, 0.22, 0.6], "100 to 200": [17.5, 0.326, 25.9, 0.28, 3.2], "200 to 300": [13.9, 0.237, 14.0, 0.35, 11.5], "300 to 400": [12.3, 0.256, 11.9, 0.32, 16.4], "400 to 500": [12.4, 0.246, 9.9, 0.3, 16.6], "500 to 600": [11.0, 0.261, 7.9, 0.29, 15.4], "600 to 700": [7.0, 0.27, 4.2, 0.24, 7.6], "700 to 800": [5.0, 0.198, 1.8, 0.16, 6.0], "800 to 900": [4.4, 0.145, 0.9, 0.11, 7.2], "900 to 1000": [4.4, 0.14, 0.7, 0.09, 9.0], "1000 to 1100": [2.3, 0.146, 0.3, 0.06, 5.5], "1100 to 1200": [0.3, 0.051, 0.0, 0.03, 0.9]}}, "dielectric_response": {"method": "Perturbation theory in r²SCAN+rVV10 by our DFT code, on a shifted 2×2×2 mesh, with the ions' part from the harmonic modes at Γ. One soft mode can dominate that part in a cell, so these are medians over every cell.", "known_error": "These weren't themselves checked against measurements. In 356 oxide cells both constants were a median 2% above those of a method in VASP, whose static constant erred by about 25% against measured oxides. That one was 1.6 to 1.8 times too high for five of nine films with much La or Zr, and only 0.4 to 0.6 of the four highest measured constants, those of Nb₂O₅, SrTa₂O₆, LaLuO₃ and a bismuth borate.", "electronic_dielectric_constant": 4.0, "static_dielectric_constant": 14.9, "mean_born_charges_e": {"Hf": 4.83, "N": -2.73, "O": -2.3, "Si": 3.44}}, "notes_on_the_results": {"remarks": ["1 of the 6 melts showed Bragg peaks at first, and ended amorphous only when cooled again, faster."]}, "run_times": ["r²SCAN+rVV10 relaxation, perturbation theory with a field and Allen–Feldman sums in our DFT code, 6 runs (96 to 104 atoms): 608 to 943 s each on 16 vCPUs (AMD EPYC)."]}